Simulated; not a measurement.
{"formula": "Lu2Zn17", "space_group": "R-3m", "property": "Seebeck coefficient against doping and temperature", "of": {"carriers": "electrons"}, "method": {"name": "Boltzmann equation at a constant relaxation time, on HSE06's bands with spin–orbit coupling, as our own script fitted them to its levels and r²SCAN's", "program": "The DFT code and BoltzTraP2 26.3.1", "known_error": "In our tests on five undoped semimetals at 300 K, it had the wrong sign in two, and missed the measured coefficients by 8 to 79 μV/K, while it gave another, Fe₂VAl, a false gap of about 1 eV. In later tests with the DFT code on ScAs and WSi₂, whose bands overlap by over 1 eV, it had the right signs, and missed their small coefficients by up to 7 μV/K. Our only test on a doped crystal whose bands overlap by over 0.1 eV in r²SCAN was Cu₃SbSe₄, which is really a semiconductor, and there it missed measured coefficients by up to 370 μV/K."}, "notes": ["Each mass is that of one parabolic band with as many electrons and the same conductivity or Seebeck coefficient. Those are of the electrons alone, and count the undoped crystal's own among them.", "The values without an axis are for grains of all orientations side by side.", "While one sign of carrier conducts, the coefficient depends on how the relaxation time changes with energy, and not on its length. The second set of values has scattering in proportion to the density of states, which in doped crystals missed measurements by more, nearly always falling short, and sometimes had the wrong sign. Among undoped semimetals it had the measured sign in CoSi, NbP, NbAs, TaAs and ScAs, but on r²SCAN's bands not in Fe₂VAl.", "Doping only moves the Fermi level in the static crystal's bands, which is crude at 10²¹ per cm³. Phonon drag and polarons are left out, and whether the crystal can be so doped or so heated isn't calculated."], "caution": "Some of these results are doubtful; see the notes after them.", "values": {"seebeck_coefficient_microvolt_per_K": null}, "structure": {"cell": {"a": 8.789, "c": 12.913}, "sites": [["Lu", "6c", 0, 0, 0.3346], ["Zn", "6c", 0, 0, 0.0998], ["Zn", "9d", 0.5, 0, 0.5], ["Zn", "18f", 0.2987, 0, 0], ["Zn", "18h", 0.1619, 0.8381, 0.4858]], "relaxed_in": "r²SCAN", "starting_structure": "a measured one from the Crystallography Open Database"}, "ground_state": {"method": "r²SCAN", "program": "dft", "energy_above_hull_meV_per_atom": 0, "magnetic_order": "none"}, "notes_on_the_results": {"notes": ["The interpolation misses further points by about 23 meV, which is more than our check allows. So the figures are only a guide, and aren't counted as this crystal's values.", "The bands are r²SCAN's, corrected by a fit to HSE06's own levels at 60 k-points. Near the edges the fit misses a point that is left out of it by about 17 meV, on average.", "The bands have an overlap of 1.11 eV, against an overlap of 0.98 eV in r²SCAN with spin–orbit coupling. A narrow gap or an overlap can change much with the method, and these results with it.", "Within 0.3 eV of their bottom, the conduction bands have minima at a point near k = (0.5, 0, 0.25) (6 valleys) and at a point near k = (0, 0.8, 0.4) (6 valleys, 0.13 eV higher). Here k is in the reciprocal axes of the conventional cell. Valleys with a barrier of under 15 meV between them count as one.", "BoltzTraP2 interpolated the bands from 685 k-points that symmetry leaves distinct, and misses further points in and around the overlap by about 23 meV.", "If the real crystal has a gap, even HSE06 may leave it too narrow or closed, since the structure was relaxed without one, which can move the bonds that set it.", "The undoped crystal's own electrons and holes change the coefficient by 10 μV/K or more up to 10²¹ per cm³ at 300 K, up to 10²¹ at 600 K and up to 10²¹ at 900 K, and the second set's often at heavier doping and lower temperature too. Those values, of which some even have their sign reversed, hang on the overlap, and on giving electrons and holes the same relaxation time.", "The undoped values hang on the overlap, and the coefficient above all on the assumption that electrons and holes have the same relaxation time.", "The highest power factor is sought among the dopings of 10¹⁷ to 10²¹ per cm³ that give the coefficient the carriers' own sign, and leave the Fermi level within 0.5 eV of the overlap. At 300, 600 and 900 K it is still rising at one of those limits. At 300, 600 and 900 K its coefficient is under 100 μV/K in size, so the carriers' own conduction of heat would leave a poor thermoelectric."]}, "run_times": {"this_property": ["r²SCAN+SOC single point with band energies, 17 runs (19 atoms, 200 k-points): from 38 s (bands at 6 k-points) to 2.4 min (bands at 54 k-points) on 16 vCPUs (Intel Xeon), summing to 22 min.", "Gaussian-process model of a hybrid's correction to the bands, 5 runs: 2 s each on 4 vCPUs (AMD EPYC), summing to 10 s.", "HSE06+SOC single point with band energies, 9 runs (19 atoms, 3×3×3 k-mesh, bands at 6 k-points, light settings): 2.4 to 4.2 min each on 32 vCPUs (Intel Xeon), summing to 32 min.", "BoltzTraP2, band interpolation and Boltzmann transport (19 atoms, 15 bands, 685 irreducible k-points): 18 s on 4 vCPUs (AMD EPYC).", "BoltzTraP2, band interpolation and search for valleys (19 atoms, 15 bands, 685 irreducible k-points): 12 s on 4 vCPUs (AMD EPYC).", "Together these used 23 vCPU-hours."]}}